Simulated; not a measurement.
{"material": "amorphous SiO₂/largely crystalline HfO₂ with an oxide layer of 75% Ba and 25% Yb", "family": "dipole layers between amorphous silica and largely crystalline hafnia", "design": {"dopant": "Yb", "codopant": "Ba", "share": 75}, "added_cations_1e14_per_cm2": {"Ba": 5.44, "Yb": 1.81}, "method": "Learned potentials made this structure. NEP89 quenched the two films, and PET-MAD relaxed them, and then, with every mass set to 25 u, melted the middle of the stack at 5000 K, held it at 3200 K for 4.5 ps, cooled it to 1400 K in 9 ps and then to 100 K, and relaxed it. r²SCAN in VASP at 420 eV (PAW, Γ point, dipole correction) then relaxed it for up to 12 steps, towards 0.12 eV/Å. Atoms tagged 0 stayed where the potentials put them, and those tagged 2 moved as one body. A threshold shift is the vacuum step of a blank, which is the same stack with a layer of HfO₂, less this stack's. The learned potential is poor for open 4f shells, so it melted Lu in place of Yb, and only the DFT relaxation tells the two apart. There Yb is trivalent, with its 4f electrons held in the core, so their levels are left out of the gap. Our DFT code has no PAW file of Eu, Gd or Yb with 4f in the core, so VASP calculated these cells. The undoped ones are our DFT code's.", "check_against_measurements": "This method missed its check: for six elements, differences between mean shifts were 0.32 V off, where 0.25 was allowed and predicting no change gives 0.44. That supports a large change's direction, and not its size. The other quantities are unchecked. No measured shift was compared for Ba. No measured shift was compared for Yb.", "limits": "There is no silicon channel, gate metal or fixed charge, and the layer was put at the interface by hand. The potentials have no explicit long-range electrostatics. PET-MAD's energies favour large dipoles more than r²SCAN's do, so it probably exaggerates differences between layers. The slab's free faces can set its gap. The melt's height is fixed by an assumed volume for each oxide, which the added thickness mostly repeats.", "note": "This is one small glass. Its step scatters from glass to glass by 0.6 to 1.2 V, depending on the layer, so only the mean of many is a prediction. A state's shares are of its weight inside VASP's PAW spheres, and another division would give other shares.", "zero_of_the_shifts": "The blank only adds HfO₂ to HfO₂, which should shift nothing, yet its vacuum step lies 0.26 ± 0.05 V from that of the stack with no layer, for an unknown cause. So the zero of these shifts is unsure by about that much, and those from the blank were mostly more negative than the measured ones.", "threshold_shift_of_all_cells_V": {"mean": -1.179, "standard_error": 0.086, "cells": 127, "mean_from_the_stack_with_no_layer": -0.911}, "r2SCAN": {"vacuum_step_hafnia_less_silica_eV": -1.773, "slab_gap_eV": 3.236, "highest_filled_state_shares": {"O": 0.93, "Si": 0.01, "Hf": 0.0, "Yb": 0.01, "Ba": 0.05}, "lowest_empty_state_shares": {"O": 0.14, "Si": 0.0, "Hf": 0.86, "Yb": 0.0, "Ba": 0.0}, "threshold_shift_V": 0.746, "largest_force_left_eV_per_angstrom": 0.077, "dopants": {"Ba": {"effective_coordination_number": 4.74, "oxygen_bond_angstrom": 2.661, "share_of_its_oxygens_on_Si": 0.71, "share_of_its_oxygens_on_Hf": 0.29}, "Yb": {"effective_coordination_number": 4.83, "oxygen_bond_angstrom": 2.176, "share_of_its_oxygens_on_Si": 0.22, "share_of_its_oxygens_on_Hf": 0.56}}, "Si_O_Si_bridges": 42, "oxygens_on_one_Si": 12, "O_O_bonds": 0}, "structure_from_the_learned_potentials": {"cell_angstrom": [10.5, 10.5, 30.0], "elements": "O Si O Si O O O O O O Si O Si O O O O Si O Si O O O Si O O Si O O O O Si Si Si O O Si O Si O O O O O O O Si Si Si O Si O Si Si O Si O O O O Si O Si Si O O O O O O Si O O Hf O O O O O O O Hf O O Hf O O Hf Hf Hf Hf O O O O O Hf O O O O O Hf O Hf Hf Hf O Hf O Hf Hf O O O Hf O Hf Hf O O O O Hf O O O O O O Hf O O Hf O O Hf O O Hf Hf O O O Yb Ba Ba O Ba O O O Ba O Ba O Ba O Yb O O", "tags": "10001100010110110101101110011001111100011100111000100111100001000000010011211212221112221112221121211221212112211211211221221222211222112112221111111111111111111", "positions_angstrom": [[1.498, 3.66, 10.006], [8.499, 0.38, 6.651], [6.005, 5.307, 8.243], [9.253, 5.872, 7.186], [8.072, 0.721, 14.611], [6.794, 3.546, 10.26], [2.183, 1.842, 8.432], [8.112, 10.235, 8.094], [0.698, 2.908, 6.511], [6.216, 9.003, 9.575], [9.8, 2.844, 7.358], [7.182, 6.624, 10.453], [1.032, 2.149, 9.541], [5.594, 0.103, 7.625], [0.706, 5.019, 12.879], [8.037, 2.067, 12.12], [1.512, 9.627, 8.1], [7.002, 8.248, 10.807], [10.091, 1.973, 8.695], [8.776, 6.911, 10.04], [4.232, 4.103, 9.747], [7.318, 10.379, 5.639], [6.688, 0.963, 10.003], [2.849, 4.442, 10.488], [6.351, 8.619, 12.19], [7.854, 5.862, 6.354], [1.434, 7.113, 6.337], [10.068, 0.694, 13.013], [2.741, 8.512, 10.075], [1.994, 0.681, 6.071], [9.397, 4.352, 7.725], [1.066, 1.02, 12.477], [8.792, 1.663, 13.534], [10.482, 6.358, 12.289], [8.822, 8.488, 16.943], [1.095, 7.514, 11.998], [5.011, 2.874, 6.436], [5.503, 6.865, 6.136], [4.252, 7.87, 6.144], [8.651, 8.467, 10.602], [3.664, 7.638, 12.386], [1.101, 1.179, 10.82], [9.069, 6.907, 8.449], [4.816, 9.271, 5.428], [2.15, 10.461, 12.952], [2.603, 6.03, 10.405], [1.916, 3.974, 13.22], [2.5, 8.381, 8.492], [2.096, 2.129, 6.827], [8.59, 2.023, 6.629], [2.551, 7.394, 11.292], [5.71, 4.23, 5.855], [5.738, 3.947, 9.119], [10.396, 7.983, 17.051], [9.337, 2.931, 14.367], [6.711, 2.152, 11.186], [9.831, 5.993, 10.822], [1.685, 7.072, 7.956], [0.053, 6.23, 6.218], [9.991, 10.393, 6.345], [1.025, 9.971, 6.57], [3.083, 4.16, 12.073], [6.66, 10.376, 8.806], [6.28, 5.552, 6.642], [3.852, 8.416, 7.61], [5.303, 1.534, 5.554], [3.381, 3.003, 6.402], [5.571, 2.79, 7.981], [1.128, 8.597, 5.742], [9.399, 6.856, 13.329], [5.718, 0.02, 6.002], [2.946, 6.941, 5.651], [4.572, 4.848, 17.124], [8.092, 9.128, 18.854], [6.407, 9.176, 22.752], [3.775, 6.748, 15.42], [0.898, 9.283, 17.022], [6.405, 3.929, 22.754], [6.167, 2.806, 19.272], [8.158, 3.603, 24.565], [8.157, 8.854, 24.565], [4.655, 5.043, 23.047], [1.18, 7.836, 20.743], [0.968, 2.437, 20.351], [9.769, 1.285, 20.357], [9.906, 9.177, 22.749], [1.164, 1.161, 24.512], [8.156, 10.292, 23.039], [1.219, 4.024, 19.127], [2.767, 1.3, 20.441], [8.077, 3.885, 19.473], [9.909, 1.202, 22.558], [4.658, 1.161, 24.511], [2.903, 3.93, 22.754], [6.608, 5.3, 18.893], [9.255, 2.421, 18.67], [4.657, 10.291, 23.04], [4.653, 0.37, 20.819], [1.154, 3.601, 24.572], [2.886, 8.036, 18.828], [8.272, 7.772, 20.333], [6.406, 6.453, 22.562], [2.906, 7.707, 24.144], [8.152, 5.318, 20.968], [2.906, 2.454, 24.139], [4.706, 4.252, 18.967], [9.906, 2.456, 24.14], [2.743, 5.404, 18.866], [1.253, 9.229, 19.191], [1.152, 8.854, 24.566], [1.156, 5.042, 23.047], [10.007, 6.542, 20.441], [4.683, 8.942, 16.907], [2.909, 1.207, 22.552], [8.127, 10.448, 20.849], [2.924, 6.743, 20.426], [4.652, 3.601, 24.568], [6.441, 6.709, 20.373], [4.63, 9.243, 18.797], [9.909, 3.926, 22.753], [8.149, 1.164, 24.509], [1.192, 5.295, 20.92], [1.162, 6.414, 24.516], [1.155, 10.293, 23.039], [10.4, 7.618, 18.667], [2.911, 6.457, 22.56], [2.905, 9.181, 22.757], [9.906, 6.453, 22.562], [8.158, 6.413, 24.518], [9.848, 4.99, 19.094], [6.515, 1.199, 20.448], [6.404, 1.204, 22.553], [4.657, 8.851, 24.565], [6.407, 7.705, 24.144], [3.275, 2.906, 19.409], [8.143, 2.516, 20.93], [9.906, 7.709, 24.141], [4.684, 5.312, 20.78], [4.727, 7.878, 20.514], [6.404, 2.456, 24.137], [8.158, 5.043, 23.045], [4.656, 6.41, 24.522], [1.178, 3.709, 17.217], [1.129, 0.01, 20.874], [5.468, 6.854, 16.682], [7.951, 8.786, 14.193], [10.235, 1.497, 16.405], [6.779, 6.526, 15.168], [4.314, 10.331, 11.525], [5.38, 2.034, 12.012], [1.412, 2.467, 13.123], [9.856, 10.286, 18.944], [5.092, 5.743, 13.31], [6.385, 7.882, 18.602], [9.057, 5.229, 15.206], [2.864, 0.061, 18.879], [2.638, 8.842, 14.968], [2.605, 4.303, 14.603], [2.509, 5.327, 16.389], [6.5, 10.421, 18.847], [0.542, 6.792, 16.183]]}, "structure_after_r2SCAN": {"cell_angstrom": [10.5, 10.5, 30.0], "elements": "O Si O Si O O O O O O Si O Si O O O O Si O Si O O O Si O O Si O O O O Si Si Si O O Si O Si O O O O O O O Si Si Si O Si O Si Si O Si O O O O Si O Si Si O O O O O O Si O O Hf O O O O O O O Hf O O Hf O O Hf Hf Hf Hf O O O O O Hf O O O O O Hf O Hf Hf Hf O Hf O Hf Hf O O O Hf O Hf Hf O O O O Hf O O O O O O Hf O O Hf O O Hf O O Hf Hf O O O Yb Ba Ba O Ba O O O Ba O Ba O Ba O Yb O O", "tags": "10001100010110110101101110011001111100011100111000100111100001000000010011211212221112221112221121211221212112211211211221221222211222112112221111111111111111111", "positions_angstrom": [[1.475, 3.653, 9.98], [8.499, 0.38, 6.651], [6.005, 5.307, 8.243], [9.253, 5.872, 7.186], [7.899, 0.605, 14.452], [6.808, 3.55, 10.245], [2.183, 1.842, 8.432], [8.112, 10.235, 8.094], [0.698, 2.908, 6.511], [6.203, 9.005, 9.566], [9.8, 2.844, 7.358], [7.135, 6.603, 10.416], [1.021, 2.135, 9.534], [5.594, 0.103, 7.625], [0.655, 4.882, 12.805], [8.066, 2.088, 12.069], [1.512, 9.627, 8.1], [6.968, 8.222, 10.788], [10.091, 1.973, 8.695], [8.739, 6.878, 10.031], [4.235, 4.079, 9.749], [7.318, 10.379, 5.639], [6.69, 0.962, 9.997], [2.838, 4.403, 10.468], [6.308, 8.59, 12.169], [7.854, 5.862, 6.354], [1.434, 7.113, 6.337], [10.015, 0.594, 12.978], [2.724, 8.486, 10.085], [1.994, 0.681, 6.071], [9.397, 4.352, 7.725], [1.018, 0.916, 12.444], [8.729, 1.565, 13.486], [10.442, 6.246, 12.26], [8.846, 8.329, 16.844], [1.055, 7.407, 11.977], [5.011, 2.874, 6.436], [5.503, 6.865, 6.136], [4.252, 7.87, 6.144], [8.622, 8.428, 10.615], [3.621, 7.601, 12.416], [1.067, 1.156, 10.804], [9.069, 6.907, 8.449], [4.816, 9.271, 5.428], [2.106, 10.346, 12.89], [2.639, 5.995, 10.425], [1.865, 3.854, 13.172], [2.5, 8.381, 8.492], [2.096, 2.129, 6.827], [8.59, 2.023, 6.629], [2.528, 7.364, 11.296], [5.71, 4.23, 5.855], [5.738, 3.947, 9.119], [10.425, 7.839, 16.941], [9.301, 2.779, 14.393], [6.724, 2.157, 11.161], [9.763, 5.917, 10.802], [1.685, 7.072, 7.956], [0.053, 6.23, 6.218], [9.991, 10.393, 6.345], [1.025, 9.971, 6.57], [3.04, 4.031, 12.037], [6.66, 10.376, 8.806], [6.28, 5.552, 6.642], [3.852, 8.416, 7.61], [5.303, 1.534, 5.554], [3.381, 3.003, 6.402], [5.571, 2.79, 7.981], [1.128, 8.597, 5.742], [9.374, 6.717, 13.328], [5.718, 0.02, 6.002], [2.946, 6.941, 5.651], [4.583, 4.656, 17.024], [8.109, 8.976, 18.75], [6.426, 9.04, 22.606], [3.804, 6.594, 15.368], [0.924, 9.141, 16.915], [6.424, 3.793, 22.607], [6.177, 2.662, 19.185], [8.176, 3.467, 24.418], [8.176, 8.718, 24.419], [4.674, 4.907, 22.901], [1.196, 7.681, 20.612], [0.976, 2.254, 20.19], [9.778, 1.129, 20.219], [9.925, 9.041, 22.603], [1.182, 1.025, 24.366], [8.174, 10.156, 22.893], [1.262, 3.874, 19.046], [2.784, 1.138, 20.311], [8.085, 3.725, 19.361], [9.928, 1.066, 22.412], [4.676, 1.025, 24.365], [2.922, 3.794, 22.608], [6.62, 5.149, 18.758], [9.232, 2.249, 18.544], [4.676, 10.155, 22.894], [4.676, 0.223, 20.692], [1.173, 3.465, 24.426], [2.913, 7.891, 18.718], [8.308, 7.61, 20.201], [6.425, 6.317, 22.416], [2.924, 7.571, 23.998], [8.153, 5.164, 20.837], [2.924, 2.318, 23.993], [4.725, 4.088, 18.859], [9.925, 2.32, 23.994], [2.764, 5.266, 18.749], [1.283, 9.074, 19.073], [1.17, 8.718, 24.42], [1.175, 4.905, 22.9], [10.026, 6.393, 20.305], [4.732, 8.782, 16.817], [2.927, 1.071, 22.406], [8.139, 10.296, 20.721], [2.949, 6.6, 20.298], [4.671, 3.465, 24.422], [6.469, 6.552, 20.243], [4.656, 9.093, 18.685], [9.928, 3.79, 22.607], [8.168, 1.028, 24.363], [1.213, 5.149, 20.798], [1.181, 6.277, 24.37], [1.174, 10.157, 22.892], [10.441, 7.452, 18.55], [2.93, 6.321, 22.413], [2.923, 9.045, 22.611], [9.924, 6.317, 22.416], [8.177, 6.277, 24.371], [9.87, 4.815, 19.005], [6.531, 1.047, 20.313], [6.423, 1.067, 22.407], [4.676, 8.714, 24.419], [6.426, 7.569, 23.998], [3.289, 2.78, 19.359], [8.17, 2.359, 20.803], [9.925, 7.573, 23.995], [4.706, 5.165, 20.659], [4.752, 7.717, 20.385], [6.423, 2.32, 23.991], [8.177, 4.907, 22.898], [4.675, 6.274, 24.375], [1.199, 3.56, 17.148], [1.163, -0.145, 20.749], [5.502, 6.664, 16.612], [7.932, 8.661, 14.142], [10.322, 1.374, 16.302], [6.78, 6.347, 15.084], [4.325, 10.331, 11.548], [5.394, 2.054, 11.997], [1.363, 2.342, 13.144], [9.879, 10.114, 18.845], [5.052, 5.6, 13.248], [6.421, 7.735, 18.511], [9.043, 5.089, 15.204], [2.891, -0.091, 18.758], [2.739, 8.733, 14.884], [2.558, 4.21, 14.543], [2.515, 5.216, 16.325], [6.524, 10.27, 18.735], [0.578, 6.644, 16.086]]}, "run_times": ["melt and quench of 2 cells with the learned potential PET-MAD, 64 runs (161 atoms): 2,278 to 5,481 s each on 4 vCPUs (AMD EPYC, Intel Xeon).", "r²SCAN relaxation in VASP, 127 runs (161 atoms): 1,347 to 9,140 s each on 16 vCPUs (AMD EPYC, Intel Xeon).", "HSE06 single point in VASP, 4 runs (161 atoms): 1,898 to 2,344 s each on 16 vCPUs (AMD EPYC)."]}